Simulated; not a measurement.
{"material": "Pm-3m CoGa(110) on P-3m1 Ti₂O(01-11)", "family": "joints between two conductors", "design": {"substrate": "Ti2O", "film": "CoGa", "fit": 1}, "method": "One abrupt interface between two stoichiometric slabs in vacuum, at 0 K, with the film strained to the substrate. Each crystal was relaxed beforehand in r²SCAN+rVV10 in VASP. The learned potential PET-MAD ranked its faces and endings, and with D3 chose the arrangement, and but for a ferromagnet set the film's thinning and inner displacements and each slab's far face, which DFT holds as they are. r²SCAN+rVV10 in our DFT code (PAW, 480 eV, dipole correction) relaxed up to 6 Å on each side of the interface, and the same atoms of each slab alone, for up to three pairs of endings. The values are those of the pair with the highest work of separation less what its two cuts cost in the potential.", "check_against_measurements": {"summary": "The works were compared with published values for 30 pairs. The 6 pairs of solid elements, whose values rest on estimated surface energies, were 0.27 J/m² off (root mean square), but the 24 of a metal on a carbide, nitride or boride, mostly measured as liquid drops and then raised by 28% (the median by which the solid metals' calculated surface energies exceed their liquids' measured surface tensions), were 1.3 J/m² too high on average, and their differences hardly beat predicting none (1.15 against 1.26 J/m²). The work functions of 41 faces, nearly all of elements, were 0.31 eV off, and 0.11 eV too low on average. Works between other compounds, and the distance, are unchecked. About a fifth of the library was added after this comparison: most of its magnets, ordered alloys and semimetals, every crystal of over 24 atoms, and those with Pr, Nd or a noble gas.", "properties": {"work of separation": {"bar": "missed, with an error in a change of 1.18 J/m², against a bar of 0.45 and 1.44 for predicting no change", "least_change_taken_as_resolved": "1.45 J/m²"}, "contact potential": {"bar": "missed, with an error in a change of 0.41 eV, against a bar of 0.30 and 0.82 for predicting no change", "least_change_taken_as_resolved": "0.45 eV"}}}, "warnings": ["Nothing tests whether the two crystals would react, or whether this interface could be grown. Other faces, endings or oxygen contents can give very different values."], "substrate": {"formula": "Ti2O", "space_group": "P-3m1", "lattice_lengths_A": [2.948, 2.948, 4.814], "face": "(01-11)", "cells_in_the_ending": 1, "outer_planes_before_relaxing": "Ti₂O, Ti₂O at 2.4 Å", "bare_work_function_eV": 3.58}, "film": {"formula": "CoGa", "space_group": "Pm-3m", "lattice_lengths_A": [2.836, 2.836, 2.836], "face": "(110)", "cells_in_the_ending": 1, "outer_planes_before_relaxing": "CoGa, CoGa at 2.0 Å", "bare_work_function_eV": 4.99}, "fit": "7 cells of CoGa(110) on 5 of Ti₂O(01-11), with [1-1-2] along [10-1-1], in 80.3 Å² and 174 atoms; the film is strained by +1.1% and −0.2% in the plane and −0.1% along its normal", "values": {"work_of_separation_J_per_m2": 3.26, "shortest_distance_across_A": 2.3, "contact_potential_eV": 1.41}, "standard_errors": {}, "definitions": {"work_of_separation_J_per_m2": "The energy to part the interface into two relaxed slabs, with the film still strained.", "shortest_distance_across_A": "The shortest distance between an atom of the substrate and one of the film.", "contact_potential_eV": "The film's work function less the substrate's, on the bare faces that join."}, "search": ["the learned potential PET-MAD, with D3's dispersion, relaxed 32 placings, and has a work of separation of 3.49 J/m² for this one", "Ti₂O ends, before relaxing and in one cell of its face, in Ti₂O, Ti₂O at 2.4 Å", "CoGa ends, before relaxing and in one cell of its face, in CoGa, CoGa at 2.0 Å"], "other_endings": [], "bonding": "shortest distance across 2.30 Å (Co–Ti, the film's atom first); contacts within 1.17 times their covalent radii and 0.7 Å of both atoms' shortest: Co–Ti 11.2 per nm² at 2.30–2.91 Å, Ga–Ti 19.9 per nm² at 2.58–3.06 Å", "structure": {"cell_A": [[4.422, 5.449, 0.0], [-10.318, 5.449, 0.0], [0.0, 0.0, 38.4]], "symbols": "Ti O Ti Ti O Ti Ti O Ti Ti O Ti Ti O Ti Ti O Ti Ti O Ti Ti O Ti Ti O Ti Ti O Ti Ti O Ti Ti O Ti Ti O Ti Ti O Ti Ti O Ti Ti O Ti Ti O Ti Ti O Ti Ti O Ti Ti O Ti Ti O Ti Ti O Ti Ti O Ti Ti O Ti Ti O Ti Ti O Ti Ti O Ti Ti O Ti Ti O Ti Ti O Ti Co Ga Co Ga Co Ga Co Ga Co Ga Co Ga Co Ga Co Ga Co Ga Co Ga Co Ga Co Ga Co Ga Co Ga Co Ga Co Ga Co Ga Co Ga Co Ga Co Ga Co Ga Co Ga Co Ga Co Ga Co Ga Co Ga Co Ga Co Ga Co Ga Co Ga Co Ga Co Ga Co Ga Co Ga Co Ga Co Ga Co Ga Co Ga Co Ga Co Ga Co Ga Co Ga", "substrate_atoms": 90, "positions_from_the_learned_potential_A": [[-5.89, 7.52, 7.32], [-4.42, 6.11, 7.23], [-4.42, 10.04, 7.57], [-4.42, 6.29, 9.47], [-8.85, 4.77, 9.63], [-5.9, 8.71, 9.76], [-8.84, 5.13, 11.72], [-5.9, 9.04, 11.85], [-4.42, 7.49, 12.0], [-5.9, 9.39, 13.97], [-4.42, 7.85, 14.11], [-5.9, 6.33, 14.23], [-4.43, 8.15, 16.24], [-5.91, 6.64, 16.38], [-5.9, 10.57, 16.41], [-5.92, 6.9, 18.55], [-7.4, 5.38, 18.41], [-4.45, 9.4, 18.72], [-2.94, 7.52, 7.32], [-1.47, 6.11, 7.23], [-5.9, 4.59, 7.57], [-1.47, 6.29, 9.47], [-5.9, 4.77, 9.63], [-2.95, 8.71, 9.76], [-5.9, 5.13, 11.72], [-2.95, 9.04, 11.85], [-1.47, 7.49, 12.0], [-7.37, 3.94, 13.97], [-1.47, 7.85, 14.13], [-2.95, 6.33, 14.23], [-1.47, 8.15, 16.27], [-2.96, 6.65, 16.4], [-7.38, 5.09, 16.42], [-3.0, 6.86, 18.57], [-4.48, 5.37, 18.39], [-5.96, 3.95, 18.85], [0.0, 7.52, 7.32], [1.48, 6.11, 7.23], [-2.95, 4.59, 7.57], [1.47, 6.29, 9.47], [-2.95, 4.77, 9.63], [-4.43, 3.26, 9.76], [-2.95, 5.13, 11.72], [-4.42, 3.59, 11.85], [-2.95, 2.04, 12.0], [-4.42, 3.94, 13.97], [-2.95, 2.41, 14.13], [0.0, 6.33, 14.23], [-2.94, 2.72, 16.28], [0.01, 6.67, 16.38], [-4.43, 5.09, 16.43], [-0.01, 6.85, 18.67], [-1.47, 5.42, 18.36], [-2.94, 4.06, 18.8], [1.48, 2.07, 7.32], [-7.37, 6.11, 7.23], [2.95, 4.59, 7.57], [-7.37, 6.29, 9.47], [2.95, 4.77, 9.63], [1.47, 3.26, 9.76], [2.95, 5.13, 11.72], [1.47, 3.59, 11.85], [-7.37, 7.49, 12.0], [1.47, 3.94, 13.97], [-7.37, 7.85, 14.11], [-8.85, 6.33, 14.23], [-7.37, 8.17, 16.25], [-8.84, 6.66, 16.38], [1.49, 5.13, 16.41], [-8.81, 6.92, 18.61], [-5.89, 10.89, 18.38], [2.98, 4.03, 18.71], [-1.47, 2.07, 7.32], [0.0, 0.66, 7.23], [-0.0, 4.59, 7.57], [0.0, 0.84, 9.47], [-0.0, 4.77, 9.63], [-1.48, 3.26, 9.76], [0.0, 5.13, 11.72], [-1.47, 3.59, 11.85], [-0.0, 2.04, 12.0], [-1.47, 3.94, 13.97], [0.0, 2.41, 14.12], [-1.47, 0.88, 14.22], [0.0, 2.72, 16.28], [-1.46, 1.22, 16.34], [-1.47, 5.1, 16.42], [-1.41, 1.49, 18.82], [1.53, 5.5, 18.36], [0.07, 4.07, 18.74], [-3.29, 6.9, 30.89], [-4.14, 4.56, 31.17], [-2.77, 4.95, 28.97], [-4.66, 6.51, 29.0], [-3.29, 6.9, 27.0], [-4.14, 4.56, 27.02], [-2.76, 4.96, 25.04], [-4.66, 6.52, 25.02], [-3.28, 6.93, 23.06], [-4.11, 4.58, 23.08], [-2.79, 5.0, 21.15], [-4.59, 6.53, 21.01], [-0.56, 7.67, 30.89], [-1.4, 5.34, 31.17], [-0.03, 5.73, 28.97], [-1.92, 7.28, 29.0], [-0.56, 7.67, 27.0], [-1.4, 5.34, 27.02], [-0.03, 5.72, 25.04], [-1.92, 7.3, 25.02], [-0.55, 7.69, 23.05], [-1.4, 5.34, 23.06], [-0.03, 5.7, 21.13], [-1.82, 7.31, 20.92], [-6.03, 6.12, 30.89], [-6.87, 3.78, 31.17], [-5.5, 4.17, 28.97], [-7.4, 5.73, 29.0], [-6.03, 6.12, 27.0], [-6.87, 3.78, 27.02], [-5.51, 4.18, 25.03], [-7.4, 5.74, 25.01], [-6.03, 6.15, 23.04], [-6.88, 3.78, 23.02], [-5.46, 4.24, 21.15], [-7.38, 5.74, 20.98], [3.23, 4.56, 30.89], [-7.93, 7.67, 31.17], [-6.56, 8.06, 28.97], [1.87, 4.17, 29.0], [3.24, 4.56, 27.0], [-7.93, 7.67, 27.02], [-6.56, 8.06, 25.0], [1.86, 4.16, 25.02], [3.24, 4.53, 23.06], [-7.92, 7.68, 22.93], [-6.53, 8.07, 20.67], [1.78, 4.15, 21.07], [-8.77, 5.34, 30.89], [-5.19, 8.45, 31.17], [-3.82, 8.84, 28.97], [-5.71, 10.4, 29.0], [-8.77, 5.34, 27.0], [-5.19, 8.45, 27.02], [-3.82, 8.85, 25.01], [-5.71, 10.39, 25.01], [-8.76, 5.35, 23.02], [-5.19, 8.45, 22.94], [-3.73, 8.84, 20.94], [-5.72, 10.41, 21.04], [0.5, 3.78, 30.89], [-0.35, 1.45, 31.17], [1.02, 1.83, 28.97], [-0.87, 3.39, 29.0], [0.5, 3.78, 27.0], [-0.34, 1.45, 27.02], [1.03, 1.83, 25.01], [-0.88, 3.38, 25.03], [0.48, 3.75, 23.08], [-0.34, 1.45, 23.02], [0.96, 1.86, 20.87], [-1.0, 3.36, 20.99], [-2.24, 3.0, 30.89], [1.34, 6.12, 31.17], [-1.71, 1.06, 28.97], [-3.61, 2.61, 29.0], [-2.24, 3.0, 27.0], [1.34, 6.12, 27.02], [-1.71, 1.05, 25.03], [-3.61, 2.61, 25.03], [-2.25, 2.98, 23.05], [1.32, 6.1, 23.07], [-1.72, 0.97, 21.12], [-3.6, 2.59, 20.95]], "relaxed_positions_A": [[-5.89, 7.52, 7.32], [-4.42, 6.11, 7.23], [-4.42, 10.04, 7.57], [-4.42, 6.29, 9.47], [-8.85, 4.77, 9.63], [-5.9, 8.71, 9.76], [-8.84, 5.13, 11.72], [-5.9, 9.04, 11.85], [-4.42, 7.49, 12.0], [-5.9, 9.39, 13.97], [-4.42, 7.85, 14.13], [-5.9, 6.32, 14.24], [-4.44, 8.17, 16.26], [-5.91, 6.65, 16.38], [-5.9, 10.56, 16.42], [-5.93, 6.91, 18.58], [-7.4, 5.42, 18.42], [-4.45, 9.41, 18.76], [-2.94, 7.52, 7.32], [-1.47, 6.11, 7.23], [-5.9, 4.59, 7.57], [-1.47, 6.29, 9.47], [-5.9, 4.77, 9.63], [-2.95, 8.71, 9.76], [-5.9, 5.13, 11.72], [-2.95, 9.04, 11.85], [-1.47, 7.49, 12.0], [-7.37, 3.94, 13.97], [-1.48, 7.85, 14.13], [-2.95, 6.32, 14.24], [-1.47, 8.16, 16.29], [-2.96, 6.65, 16.39], [-7.38, 5.09, 16.44], [-2.99, 6.89, 18.58], [-4.48, 5.4, 18.4], [-5.96, 3.97, 18.89], [0.0, 7.52, 7.32], [1.48, 6.11, 7.23], [-2.95, 4.59, 7.57], [1.47, 6.29, 9.47], [-2.95, 4.77, 9.63], [-4.43, 3.26, 9.76], [-2.95, 5.13, 11.72], [-4.42, 3.59, 11.85], [-2.95, 2.04, 12.0], [-4.42, 3.94, 13.97], [-2.95, 2.4, 14.14], [-0.0, 6.32, 14.23], [-2.94, 2.72, 16.29], [0.0, 6.66, 16.37], [-4.43, 5.07, 16.46], [-0.04, 6.87, 18.72], [-1.47, 5.43, 18.39], [-2.93, 4.07, 18.87], [1.48, 2.07, 7.32], [-7.37, 6.11, 7.23], [2.95, 4.59, 7.57], [-7.37, 6.29, 9.47], [2.95, 4.77, 9.63], [1.47, 3.26, 9.76], [2.95, 5.13, 11.72], [1.47, 3.59, 11.85], [-7.37, 7.49, 12.0], [1.47, 3.94, 13.97], [-7.37, 7.85, 14.13], [-8.85, 6.32, 14.23], [-7.38, 8.18, 16.28], [-8.85, 6.66, 16.36], [1.49, 5.13, 16.42], [-8.83, 6.94, 18.66], [-5.89, 10.93, 18.39], [2.98, 4.06, 18.75], [-1.47, 2.07, 7.32], [0.0, 0.66, 7.23], [-0.0, 4.59, 7.57], [0.0, 0.84, 9.47], [-0.0, 4.77, 9.63], [-1.48, 3.26, 9.76], [0.0, 5.13, 11.72], [-1.47, 3.59, 11.85], [0.0, 2.04, 12.0], [-1.47, 3.94, 13.97], [0.0, 2.4, 14.12], [-1.48, 0.87, 14.22], [-0.01, 2.73, 16.29], [-1.46, 1.21, 16.31], [-1.48, 5.09, 16.44], [-1.44, 1.5, 18.89], [1.52, 5.52, 18.36], [0.07, 4.06, 18.75], [-3.29, 6.9, 30.94], [-4.14, 4.56, 31.22], [-2.77, 4.95, 29.02], [-4.66, 6.51, 29.06], [-3.29, 6.9, 27.05], [-4.14, 4.56, 27.07], [-2.76, 4.96, 25.08], [-4.66, 6.53, 25.06], [-3.28, 6.94, 23.1], [-4.11, 4.58, 23.11], [-2.8, 5.02, 21.17], [-4.58, 6.55, 21.01], [-0.56, 7.68, 30.94], [-1.4, 5.34, 31.22], [-0.03, 5.73, 29.02], [-1.93, 7.29, 29.06], [-0.56, 7.68, 27.05], [-1.4, 5.34, 27.07], [-0.03, 5.73, 25.08], [-1.92, 7.3, 25.07], [-0.55, 7.69, 23.07], [-1.4, 5.35, 23.08], [-0.04, 5.7, 21.15], [-1.83, 7.32, 20.93], [-6.03, 6.12, 30.94], [-6.87, 3.78, 31.22], [-5.51, 4.17, 29.02], [-7.4, 5.73, 29.06], [-6.03, 6.12, 27.05], [-6.87, 3.78, 27.07], [-5.51, 4.18, 25.07], [-7.4, 5.74, 25.05], [-6.02, 6.15, 23.07], [-6.87, 3.79, 23.05], [-5.45, 4.26, 21.16], [-7.37, 5.75, 21.02], [3.23, 4.56, 30.94], [-7.93, 7.68, 31.22], [-6.56, 8.06, 29.02], [1.87, 4.17, 29.06], [3.23, 4.56, 27.05], [-7.93, 7.68, 27.07], [-6.56, 8.06, 25.04], [1.86, 4.16, 25.07], [3.22, 4.53, 23.1], [-7.92, 7.68, 22.96], [-6.52, 8.07, 20.67], [1.76, 4.14, 21.08], [-8.77, 5.34, 30.94], [-5.19, 8.45, 31.22], [-3.82, 8.84, 29.02], [-5.72, 10.4, 29.06], [-8.77, 5.34, 27.05], [-5.19, 8.46, 27.07], [-3.83, 8.86, 25.05], [-5.71, 10.4, 25.06], [-8.76, 5.35, 23.05], [-5.19, 8.45, 22.97], [-3.73, 8.88, 20.96], [-5.73, 10.4, 21.07], [0.5, 3.78, 30.94], [-0.35, 1.45, 31.22], [1.02, 1.84, 29.02], [-0.87, 3.39, 29.06], [0.5, 3.78, 27.05], [-0.35, 1.45, 27.07], [1.03, 1.83, 25.05], [-0.88, 3.38, 25.07], [0.47, 3.75, 23.1], [-0.35, 1.45, 23.04], [0.97, 1.84, 20.9], [-1.01, 3.36, 20.98], [-2.24, 3.01, 30.94], [1.34, 6.12, 31.22], [-1.71, 1.06, 29.02], [-3.61, 2.62, 29.06], [-2.24, 3.01, 27.05], [1.34, 6.12, 27.07], [-1.72, 1.05, 25.07], [-3.61, 2.62, 25.06], [-2.25, 2.99, 23.07], [1.32, 6.1, 23.09], [-1.72, 0.96, 21.11], [-3.61, 2.59, 20.99]], "largest_force_eV_per_A": 0.034}, "run_times": ["structure search with the learned potential PET-MAD and D3 (174 atoms): 201 s on 16 vCPUs (AMD EPYC).", "r²SCAN+rVV10 relaxation of a slab in our DFT code, 3 runs (84 to 174 atoms): 62 to 372 s each on 16 vCPUs (AMD EPYC).", "r²SCAN+rVV10 single point of a slab in our DFT code (174 atoms): 321 s on 60 vCPUs (AMD EPYC).", "r²SCAN+rVV10 single point of a slab in our DFT code, 2 runs (84 to 90 atoms): 129 to 317 s each on 16 vCPUs (AMD EPYC)."]}